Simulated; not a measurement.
{"formula": "CsLiTe2", "space_group": "I-42d", "property": "plasma frequency and Fermi velocity", "method": {"name": "r²SCAN+rVV10", "program": "The DFT code and BoltzTraP2 26.3.1", "known_error": "In our tests on 28 metals, its plasma frequencies missed the measured ones by 13% in the median and were mostly too high, most of all in the magnets Fe and FeSn, at 1.7 and 2.6 times the measured."}, "caution": "Some of these results are doubtful; see the notes after them.", "values": {"plasma_frequency_eV": null, "rms_fermi_velocity_1e5_m_per_s": null, "resistivity_times_mean_free_path_1e-16_ohm_m2": null}, "structure": {"cell": {"a": 5.972, "c": 18.101}, "sites": [["Cs", "4a", 0, 0, 0], ["Li", "4b", 0, 0, 0.5], ["Te", "8d", 0.4481, 0.25, 0.125]], "relaxed_in": "r²SCAN+rVV10", "starting_structure": "a calculated one from the Alexandria database"}, "ground_state": {"method": "r²SCAN+rVV10", "program": "dft", "energy_above_hull_meV_per_atom": 72, "magnetic_order": "none"}, "notes_on_the_results": {"notes": ["The sums over the Fermi surface are at 300 K, without spin–orbit coupling. The plasma frequency is Drude's, unscreened. All electrons are taken to have one mean free path λ, which isn't calculated. Correlations that make electrons heavier are left out. The figures below failed a check, so they are only a guide, and aren't given as values.", "The plasma frequency is 3.35 eV in the ab plane and 0.40 along c, with a root mean square of 2.74. The root-mean-square velocity is 10.2 × 10⁵ m/s. On their own k-mesh, these sums have 0.11 states per eV and atom at the Fermi level.", "The resistivity times λ is 51.4 × 10⁻¹⁶ Ω m² in the ab plane and 1500 along c, with a harmonic mean of 75.9. A product of over 999 isn't given as a value, since it is only rough, and the k-mesh's noise can make it far too low.", "These figures aren't settled: between the two densest k-meshes that were used, the lowest, the middle and the highest plasma frequency differ by 0.32, 1.97 and 1.97 eV, and their root mean square by 59%.", "These figures fail our check of the slopes at some points, where the interpolated ones are about 16% too shallow.", "The remaining notes are on the crystal's structure and ground state.", "The ground state's bands, in r²SCAN+rVV10, touch or overlap only slightly, and that functional can close a real gap."]}, "run_times": {"this_property": ["r²SCAN+rVV10 single point with band energies, 2 runs (8 atoms, bands at 30 k-points): 27 s (32 k-points) and 45 s (147 k-points) on 4 vCPUs (Intel Xeon).", "r²SCAN+rVV10 single point with band energies, 24 runs (8 atoms): from 18 s (147 k-points, bands at 84 k-points) to 3.4 min (147 k-points, bands at 1,580 k-points) on 16 vCPUs, summing to 33 min.", "BoltzTraP2, band interpolation and Boltzmann transport, 6 runs (8 atoms): from 3 s (2 bands, 30 irreducible k-points) to 93 s (4 bands, 3,159 irreducible k-points) on 4 vCPUs (AMD EPYC), summing to 2.2 min.", "BoltzTraP2, band interpolation and Boltzmann transport (8 atoms, 4 bands, 8,395 irreducible k-points): 5.0 min on 32 vCPUs (Intel Xeon).", "Together these used 12 vCPU-hours."]}}